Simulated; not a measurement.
{"formula": "MnCrSe4", "space_group": "P2/m", "property": "one free layer's structure and bands, and the energy to peel it off the crystal", "method": {"name": "r²SCAN+rVV10", "program": "dft", "known_error": "Layers with moments or a Hubbard U are all but untested against measurement, and in our tests of r²SCAN+rVV10 on others its exfoliation energies lay within the wide scatter of measurements for three crystals and 35% under the one measurement for a fourth, and of gapless layers only graphene has been compared, whose work function it put 0.3 eV too low."}, "notes": ["Energies are for each Å² that the layer has in the crystal.", "The layer's values leave out spin–orbit coupling.", "The free layer keeps the order of spins that it has within the crystal, and no other was tried.", "r²SCAN can give a metal moments that the real one lacks, so the layer's may be false, and so may the bands that it has with them.", "The shortest contact between the crystal's layers is Se–Se.", "The layer was relaxed with about 14 Å of vacuum between its images, keeping its symmetry, and wasn't tested for distortions or unstable vibrations. Its cell is converged to about 0.3% by its stress, with any steps made between relaxations in fixed cells.", "The space group and the ground state are the bulk crystal's, as are the sizes of the errors in the later notes, though their warnings about the method hold for the layer too.", "The remaining notes are on the crystal's structure and ground state.", "Without a U, r²SCAN+rVV10 can turn an insulating sulfide or selenide with moments into a metal, as r²SCAN did GaV₄S₈ in our tests, though most such metals had no gap in HSE06 either.", "r²SCAN+rVV10 can give a metal moments that are too large, or that the real one lacks, and can choose the wrong order."], "structure": {"free_layer": {"layer_group_in_its_standard_setting": "p2/m11", "cell": {"a": 3.459, "b": 5.984, "gamma": 90.0}, "columns": ["element", "x", "y", "height_Å", "moment_within_its_sphere_μB"], "atoms": [["Mn", 0.0, 0.0, 0.0, 3.18], ["Cr", 0.5, 0.5, 0.0, 2.7], ["Se", 0.0, 0.3301, -1.482, -0.17], ["Se", 0.5, 0.8372, -1.464, -0.16], ["Se", 0.5, 0.1628, 1.464, -0.16], ["Se", 0.0, 0.6699, 1.482, -0.17]], "relaxed_in": "r²SCAN+rVV10"}, "bulk_crystal": {"cell": {"a": 5.651, "b": 3.551, "c": 6.134, "beta": 90.24}, "sites": [["Mn", "1a", 0, 0, 0], ["Cr", "1f", 0, 0.5, 0.5], ["Se", "2m", 0.2512, 0, 0.3331], ["Se", "2n", 0.247, 0.5, 0.8366]], "relaxed_in": "r²SCAN+rVV10", "starting_structure": "a calculated one from the Alexandria database"}}, "values": {"exfoliation_energy_meV_per_Å2": 25.2, "exfoliation_energy_meV_per_atom": 91, "layer_band_gap_eV": 0.0, "layer_states_at_fermi_level_per_eV_per_atom": 0.3, "layer_work_function_eV": 5.86, "layer_magnetic_order": "ferromagnetic", "layer_net_moment_μB_per_formula_unit": 5.37, "layer_thickness_between_outermost_nuclei_Å": 2.96, "layer_strain_when_freed_percent": {"least": -2.6, "greatest": -2.4}, "layer_spacing_in_the_crystal_Å": 5.65, "shortest_contact_between_layers_Å": 3.47}, "ground_state": {"method": "r²SCAN+rVV10", "program": "dft", "energy_above_hull_meV_per_atom": 1, "magnetic_order": "ferromagnetic"}, "run_times": {"this_property": ["r²SCAN+rVV10 single point, 11 runs (6 atoms, spin-polarised): from 12 s (144 k-points, cell with vacuum) to 63 s (1,728 k-points) on 16 vCPUs (AMD EPYC), summing to 7.1 min.", "r²SCAN+rVV10 relaxation in a fixed cell, 5 runs (6 atoms, 144 k-points, spin-polarised, cell with vacuum): from 14 s (4 steps) to 24 s (5 steps) on 16 vCPUs (AMD EPYC), summing to 94 s.", "r²SCAN+rVV10 single point with band energies (6 atoms, 160 k-points, bands at 201 k-points, spin-polarised, cell with vacuum): 24 s on 16 vCPUs (AMD EPYC).", "Together these used 2.4 vCPU-hours."]}}